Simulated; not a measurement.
{"formula": "PdSe2", "space_group": "P2_1/c", "property": "band gap", "method": {"name": "HSE06, without phonons or spin–orbit coupling, but for the values that name the coupling", "program": "dft", "known_error": "In our tests on nine compounds of Pd, Pt or Ir without moments, none an oxide, fluoride or chloride, HSE06 missed the measured gap by 0.3 eV on average, either way."}, "notes": ["HSE06's band edges were sought on its k-mesh, at points where the ground state's bands lie at or near their edges, and where its own levels pointed to a narrower gap. So a place that symmetry doesn't fix is usually taken from those bands, and is only rough.", "Coordinates of k are in the reciprocal axes of the conventional cell."], "structure": {"cell": {"a": 4.176, "b": 5.723, "c": 5.88, "beta": 110.62}, "sites": [["Pd", "2a", 0, 0, 0], ["Se", "4e", 0.191, 0.1098, 0.6658]], "relaxed_in": "r²SCAN+rVV10", "starting_structure": "a calculated one from the Alexandria database"}, "values": {"band_gap_eV": 1.04, "gap_type": "indirect", "valence_top_at": "Γ", "conduction_bottom_at": "near k = (0.23, 0.34, −0.58)", "least_direct_gap_eV": 1.28, "least_direct_gap_at": "near k = (0, 0.29, 0)", "band_gap_with_spin_orbit_eV": 1.04}, "measured": ["Measured on PdSe2 (orthorhombic, Pbca): band gap 0.4 eV (polycrystal, thermal gap, p-type).", "Measured on PdSe2 (layered pentagonal, Pbca): band gap 0.49 eV (300 K, photoconductor spectral response).", "Measured on PdSe2 (layered pentagonal, Pbca): band gap 0.5 eV (optical transmission and reflection)."], "ground_state": {"method": "r²SCAN+rVV10", "program": "dft", "energy_above_hull_meV_per_atom": 10, "band_gap_eV": 0.43, "magnetic_order": "none"}, "notes_on_the_results": {"notes": ["Spin–orbit coupling doesn't change the gap in r²SCAN on this structure, and so is taken not to change HSE06's.", "The remaining notes are on the crystal's structure and ground state.", "The crystal lies 10 meV per atom above another structure of this formula, one built by analogy with a form of PtSe₂, in space group P-3m1."]}, "run_times": {"this_property": ["HSE06 single point with band energies (6 atoms, 126 k-points, bands at 12 k-points): 25 s on 16 vCPUs (AMD EPYC).", "r²SCAN single point, 2 runs (6 atoms): 7 s (72 k-points) and 16 s (320 k-points) on 4 vCPUs (AMD EPYC).", "r²SCAN single point with band energies (6 atoms, 162 k-points, bands at 277 k-points): 10 s on 16 vCPUs (AMD EPYC).", "r²SCAN single point with band energies, 2 runs (6 atoms, 162 k-points): 10 s (bands at 15 k-points) and 12 s (bands at 44 k-points) on 4 vCPUs (AMD EPYC).", "r²SCAN+SOC single point with band energies (6 atoms, 120 k-points, with a search for the band edges over many further k-points): 12 s on 16 vCPUs (AMD EPYC).", "Together these used 16 vCPU-minutes.", "Of these, the runs added for a study of the band edges with spin–orbit coupling (methods run: r²SCAN, r²SCAN+SOC) used 8.9 vCPU-minutes.", "A calculation may also rest on runs that weren't added for it."]}}